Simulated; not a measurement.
{"formula": "K2NaAlF6", "space_group": "Fm-3m", "property": "Seebeck coefficient against doping and temperature", "of": {"carriers": "electrons"}, "method": {"name": "Boltzmann equation at a constant relaxation time, on r²SCAN's bands with spin–orbit coupling", "program": "The DFT code and BoltzTraP2 26.3.1", "known_error": "In our only tests with gaps over 1 eV in r²SCAN, on three oxides and TiCoSb, whose gaps reach 2.2 eV, it fell short of all 14 measured coefficients, typically by a third."}, "notes": ["BoltzTraP2 interpolated the bands from 37 k-points that symmetry leaves distinct, and misses further points near the edges by about 1 meV.", "Each mass is that of one parabolic band with as many electrons and the same conductivity or Seebeck coefficient.", "While one sign of carrier conducts, the coefficient depends on how the relaxation time changes with energy, and not on its length. The second set of values has scattering in proportion to the density of states, which in doped crystals missed measurements by more, nearly always falling short, and sometimes had the wrong sign.", "The highest power factor is sought among the dopings of 10¹⁷ to 10²¹ per cm³ that give the coefficient the carriers' own sign, and leave the Fermi level within 0.5 eV of the gap.", "Doping only moves the Fermi level in the static crystal's bands, which is crude at 10²¹ per cm³. Phonon drag and polarons are left out, and whether the crystal can be so doped or so heated isn't calculated.", "The remaining notes are on the crystal's structure and ground state.", "The gap of a halide in r²SCAN is typically 25 to 35% too narrow, by our tests."], "caution": "Some of these results are doubtful; see the notes after them.", "values": {"net_doping_per_cm3": [1e+18, 1e+19, 1e+20, 1e+21], "seebeck_coefficient_microvolt_per_K": {"300 K": [-414, -222, -73, null], "600 K": [-503, -308, -131, null], "900 K": [-556, -360, -174, null]}, "seebeck_coefficient_with_scattering_by_density_of_states_microvolt_per_K": {"300 K": [-366, -180, -49, null], "600 K": [-456, -262, -96, null], "900 K": [-509, -313, -134, null]}, "conductivity_over_relaxation_time_1e18_per_ohm_m_s": {"300 K": [0.052, 0.52, 5.1, null], "600 K": [0.051, 0.51, 5.0, null], "900 K": [0.05, 0.5, 5.0, null]}, "fermi_level_above_the_conduction_band_bottom_eV": {"300 K": [-0.06, 0.01, 0.14, null], "600 K": [-0.17, -0.05, 0.12, null], "900 K": [-0.31, -0.12, 0.1, null]}, "conductivity_mass_in_electron_masses": {"300 K": [0.54, 0.54, 0.56, null], "600 K": [0.55, 0.55, 0.56, null], "900 K": [0.56, 0.56, 0.57, null]}, "seebeck_mass_in_electron_masses": {"300 K": [0.54, 0.54, 0.54, null], "600 K": [0.54, 0.54, 0.54, null], "900 K": [0.54, 0.54, 0.55, null]}, "highest_power_factor_over_relaxation_time_1e10_W_per_m_K2_s": {"300 K": 3.1, "600 K": 8.6, "900 K": 16}, "doping_at_that_power_factor_per_cm3": {"300 K": 4e+19, "600 K": 1e+20, "900 K": 2e+20}, "seebeck_coefficient_at_that_power_factor_microvolt_per_K": {"300 K": -130, "600 K": -131, "900 K": -132}, "gap_of_these_bands_eV": 8.18}, "structure": {"cell": {"a": 8.084}, "sites": [["K", "8c", 0.25, 0.25, 0.25], ["Na", "4a", 0, 0, 0], ["Al", "4b", 0.5, 0.5, 0.5], ["F", "24e", 0.2758, 0, 0]], "relaxed_in": "r²SCAN", "starting_structure": "a measured one from the Crystallography Open Database"}, "ground_state": {"method": "r²SCAN", "program": "dft", "energy_above_hull_meV_per_atom": 0, "magnetic_order": "none"}, "notes_on_the_results": {"notes": ["The bands have a gap of 8.18 eV, against a gap of 8.19 eV without spin–orbit coupling.", "Within 0.3 eV of their bottom, the conduction bands have minima at Γ (one valley).", "A null Seebeck coefficient at one doping is where the Fermi level would lie over 0.5 eV beyond the gap, which wasn't calculated."]}, "run_times": {"this_property": ["r²SCAN+SOC single point with band energies, 2 runs (10 atoms, 4×4×4 k-mesh): 10 s (bands at 20 k-points) and 11 s (bands at 7 k-points) on 4 vCPUs (AMD EPYC).", "r²SCAN+SOC single point with band energies (10 atoms, 4×4×4 k-mesh, bands at 38 k-points): 6 s on 16 vCPUs (AMD EPYC).", "BoltzTraP2, band interpolation and Boltzmann transport (10 atoms, 10 bands, 37 irreducible k-points): 9 s on 4 vCPUs (Intel Xeon).", "BoltzTraP2, band interpolation and search for valleys (10 atoms, 10 bands, 37 irreducible k-points): 3 s on 4 vCPUs (Intel Xeon).", "Together these used 3.8 vCPU-minutes."]}}